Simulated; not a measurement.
{"formula": "Cu2Ga2Te3S", "space_group": "C2", "property": "surface energy and band edges", "of": {"face": "(2 0 -1)", "terminations": ["Cu, with S at 0.57 Å beneath it as cut", "Te, with Ga at 0.61 Å beneath it as cut"]}, "method": {"name": "r²SCAN+rVV10 on a slab, with HSE06 for the band edges that are marked so", "program": "dft", "known_error": "In our tests on ten faces, ionisation energies were on average 0.4 eV off in HSE06 and 0.8 in r²SCAN, and up to 1.1 and 1.7 too low (MgO), and seven faces' affinities 0.3 and 0.4 eV off on average, and up to 0.9 and 1.2; the surface energy is untested."}, "notes": ["The cut breaks 7.9 Cu–Te (2.55 to 2.59 Å) and 2.6 Ga–S (2.34 Å) bonds per nm², for the two new faces together.", "The slab's two sides differ, so its energy and stress are their means, and any pair of numbers is in the order of the terminations.", "The slab is bare and stoichiometric. A learned potential (PET-OMat) chose its cut and starting positions, from which r²SCAN+rVV10 relaxed it, with its middle held. A reconstruction may have been missed.", "The values leave out spin–orbit coupling.", "The remaining notes are on the crystal's structure and ground state.", "r²SCAN+rVV10 puts Cu's and Ag's filled d levels too high, so such a compound's gap is typically 0.6 to 1.1 eV too narrow, and can close."], "caution": "Some of these results are doubtful; see the notes after them.", "values": {"mean_surface_energy_J_per_m2": 0.57, "ionisation_energy_eV": [4.95, 4.83], "electron_affinity_eV": [4.14, 4.01], "ionisation_energy_hse06_eV": [5.36, 5.22], "electron_affinity_hse06_eV": [3.88, 3.74], "mean_tensile_surface_stress_averaged_over_directions_N_per_m": -0.2, "outer_atoms_move_out_from_slab_middle_A": [{"Cu": -0.9}, {"Te": 0.05}]}, "structure": {"cell": {"a": 12.885, "b": 5.837, "c": 5.816, "beta": 116.17}, "sites": [["Cu", "4c", 0.113, 0, 0.8357], ["Ga", "4c", 0.1194, 0.4545, 0.3866], ["Te", "2a", 0, 0.7312, 0], ["Te", "4c", 0.2495, 0.7221, 0.7656], ["S", "2b", 0, 0.2252, 0.5]], "relaxed_in": "r²SCAN+rVV10", "starting_structure": "a calculated one, made by putting other elements into a structure from the Materials Project or the Crystallography Open Database and relaxing it with the learned potential PET-OMat", "slab": {"atoms": 32, "thickness_A": 20.7, "surface_cell": {"a": 5.84, "b": 7.13, "gamma": 114.2}}}, "ground_state": {"method": "r²SCAN+rVV10", "program": "dft", "energy_above_hull_meV_per_atom": 29, "magnetic_order": "none"}, "notes_on_the_results": {"notes": ["Relaxing moves Cu atoms by up to 1.1 Å, so the values are of a face that has rearranged, and may no longer end as it was cut."]}, "run_times": {"this_property": ["The learned potential PET-OMat, first guess at the structure, which DFT may not use (8 atoms): 8 s on 4 vCPUs (Intel Xeon).", "The learned potential PET-OMat, screening and relaxations of candidate slabs, 3 runs (at most 128 atoms): from 50 s (1 face) to 4.1 min (15 faces) on 16 vCPUs, summing to 6.0 min.", "r²SCAN+rVV10 single point, 16 runs (cell with vacuum): from 17 s (24 atoms, 9 k-points) to 51 s (40 atoms, 16 k-points) on 16 vCPUs (AMD EPYC), summing to 8.9 min.", "r²SCAN+rVV10 single point, 3 runs (8 atoms): from 30 s to 37 s (both of those: 140 k-points) on 4 vCPUs (AMD EPYC), summing to 99 s.", "r²SCAN+rVV10 relaxation in a fixed cell, 8 runs (16 k-points, cell with vacuum): from 41 s (24 atoms, 6 steps) to 88 s (40 atoms, 5 steps) on 16 vCPUs, summing to 8.4 min.", "r²SCAN+rVV10 single point with band energies, 4 runs (cell with vacuum): from 73 s (32 atoms, 20 k-points, bands at 29 k-points) to 1.9 min (40 atoms, 16 k-points, bands at 20 k-points) on 16 vCPUs (AMD EPYC), summing to 6.0 min.", "r²SCAN+rVV10 single point with band energies, 2 runs (8 atoms, bands at 1 k-point): 12 s (75 k-points) and 25 s (5×5×5 k-mesh) on 4 vCPUs (AMD EPYC).", "HSE06 single point with band energies (8 atoms, 75 k-points, bands at 2 k-points): 30 s on 16 vCPUs (AMD EPYC).", "HSE06 single point, 4 runs (24 atoms, 9 k-points, cell with vacuum): 8.5 to 13 min each on 16 vCPUs (AMD EPYC), summing to 39 min.", "Together these used 19 vCPU-hours.", "These runs were for 4 cuts of its faces together."]}}